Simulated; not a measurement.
{"formula": "MgSc2SnO6", "space_group": "R3", "property": "phonon spectrum", "method": {"name": "harmonic phonons by finite displacements in r²SCAN", "program": "The DFT code for the forces and phonopy 4.13 for the interpolation, with our own scripts for the force constants and sums", "known_error": "In our tests of r²SCAN on insulators without moments, the highest optical frequency at Γ, without any longitudinal shift, was typically 1.3% from the measured one (91 crystals) and the entropy at 298 K 1.2% (62), with nine in ten within about 6 and 4%, but one soft polar mode was 30% too low."}, "notes": ["The force constants are from frozen waves at 4 distinct wavevectors, on a superlattice that is at least 10 Å across.", "The LO–TO splitting is from Born charges and ε∞ found by perturbation theory with r²SCAN.", "The optical frequencies at Γ are without the shift of the longitudinal modes.", "The sums over the modes are given whether or not the crystal survives to each temperature, and leave out anharmonicity and thermal expansion.", "An instability between the calculated wavevectors could be missed, as could a weak one to a uniform strain.", "The Debye temperature is that of a Debye spectrum with the same mean frequency, and can lie far from the usual one, which rests on the sound waves.", "The dispersion's lines are in the reciprocal axes of the conventional cell, and run from Γ up to the wave that doubles the primitive cell. A point with * is interpolated, which is least sure for the lowest branches, and can make a real mode imaginary. At ζ = 0 the longitudinal modes have their shift for that direction.", "Wavevectors q are in the reciprocal axes of the conventional cell.", "The values leave out spin–orbit coupling.", "The remaining notes are on the crystal's structure and ground state.", "The gap in r²SCAN is typically 20 to 30% too narrow, by our tests."], "values": {"has_imaginary_modes": false, "highest_frequency_cm-1": 718, "optical_frequencies_at_gamma_cm-1": [193, 235, 235, 274, 274, 275, 293, 296, 296, 332, 332, 345, 345, 364, 406, 426, 426, 443, 443, 446, 508, 508, 523, 592, 592, 597, 650], "highest_longitudinal_frequency_at_gamma_cm-1": 718, "frequencies_at_zone_boundary_cm-1": {"q = (1/2, 0, 1/2)": [115, 121, 144, 168, 185, 210, 256, 268, 282, 289, 308, 314, 320, 330, 346, 364, 383, 403, 418, 433, 446, 463, 491, 492, 526, 551, 608, 626, 659, 686], "q = (0, 0, 3/2)": [117, 117, 156, 176, 176, 201, 256, 286, 286, 295, 317, 317, 339, 339, 357, 357, 372, 417, 417, 419, 444, 444, 529, 532, 532, 572, 572, 586, 662, 687], "q = (0, 1/2, 1)": [117, 134, 168, 182, 186, 209, 230, 246, 262, 283, 289, 301, 325, 332, 369, 375, 382, 405, 422, 434, 458, 464, 493, 517, 545, 550, 591, 624, 635, 678]}, "dispersion_cm-1": {"(ζ, 0, 0)": {"ζ = 0": [0, 0, 0, 193, 235, 236, 274, 275, 278, 293, 296, 296, 332, 341, 345, 364, 380, 406, 426, 430, 443, 446, 500, 508, 523, 583, 592, 597, 650, 718], "ζ = 3/4*": [102, 120, 148, 180, 202, 208, 248, 267, 275, 293, 304, 311, 326, 340, 349, 367, 381, 399, 418, 439, 457, 460, 505, 508, 536, 554, 592, 608, 656, 685], "ζ = 3/2": [117, 134, 168, 182, 186, 209, 230, 246, 262, 283, 289, 301, 325, 332, 369, 375, 382, 405, 422, 434, 458, 464, 493, 517, 545, 550, 591, 624, 635, 678]}, "(ζ, ζ, 0)": {"ζ = 0": [0, 0, 0, 193, 235, 236, 274, 275, 278, 293, 296, 296, 332, 341, 345, 364, 380, 406, 426, 430, 443, 446, 500, 508, 523, 583, 592, 597, 650, 718], "ζ = 1/3*": [117, 134, 146, 173, 182, 208, 226, 258, 278, 284, 299, 312, 332, 343, 350, 368, 396, 400, 413, 433, 450, 473, 481, 493, 535, 553, 604, 636, 641, 679], "ζ = 1/2": [117, 134, 168, 182, 186, 209, 230, 246, 262, 283, 289, 301, 325, 332, 369, 375, 382, 405, 422, 434, 458, 464, 493, 517, 545, 550, 591, 624, 635, 678]}, "(0, 0, ζ)": {"ζ = 0": [0, 0, 0, 193, 235, 235, 274, 274, 276, 296, 296, 332, 332, 345, 345, 363, 381, 406, 426, 426, 443, 443, 508, 508, 510, 592, 592, 593, 644, 699], "ζ = 3/4*": [75, 76, 123, 189, 203, 207, 262, 281, 288, 300, 309, 328, 335, 337, 348, 357, 375, 414, 418, 422, 446, 450, 513, 519, 521, 582, 587, 588, 654, 694], "ζ = 3/2": [117, 117, 156, 176, 176, 201, 256, 286, 286, 295, 317, 317, 339, 339, 357, 357, 372, 417, 417, 419, 444, 444, 529, 532, 532, 572, 572, 586, 662, 687]}}, "density_of_states": {"bin_width_cm-1": 40, "percent_of_modes": [0, 1, 4, 5, 6, 5, 8, 11, 9, 8, 9, 7, 7, 6, 3, 4, 4, 2]}, "mean_frequency_cm-1": 373, "mean_frequency_by_element_cm-1": {"Mg": 310, "Sc": 287, "Sn": 210, "O": 440}, "debye_temperature_of_the_mean_frequency_K": 716, "widest_gap_cm-1": 13, "branch_groups": [{"branches": 29, "range_cm-1": [0, 662], "kinetic_energy_percent": {"O": 59, "Sc": 20, "Mg": 10, "Sn": 10}}, {"branches": 1, "range_cm-1": [675, 718], "kinetic_energy_percent": {"O": 84, "Sc": 10}}], "zero_point_energy_meV_per_atom": 69.4, "vibrational_free_energy_meV_per_atom": {"50 K": 69, "100 K": 69, "200 K": 62, "298 K": 49, "600 K": -28, "1000 K": -185}, "vibrational_entropy_J_per_K_mol_atoms": {"50 K": 0.5, "100 K": 2.8, "200 K": 9.8, "298 K": 16.4, "600 K": 31.4, "1000 K": 43.5}, "isochoric_heat_capacity_J_per_K_mol_atoms": {"50 K": 1.5, "100 K": 5.9, "200 K": 14.4, "298 K": 18.8, "600 K": 23.1, "1000 K": 24.3}, "isochoric_specific_heat_at_298_K_J_per_g_K": 0.573, "mean_on_site_force_constant_N_per_m": {"Mg": 151, "Sc": 259, "Sn": 428, "O": 201}, "rms_displacement_along_one_axis_at_298_K_Å": {"Mg": 0.073, "Sc": 0.064, "Sn": 0.057, "O": 0.072}, "rms_displacement_along_one_axis_at_0_K_Å": {"Mg": 0.05, "Sc": 0.04, "Sn": 0.03, "O": 0.053}, "rms_displacement_by_axis_at_298_K_Å": {"Mg": {"c": 0.077, "perpendicular to c": 0.071}, "Sc": {"c": 0.067, "perpendicular to c": 0.063}, "Sn": {"c": 0.059, "perpendicular to c": 0.056}, "O": {"c": 0.075, "perpendicular to c": 0.07}}}, "structure": {"cell": {"a": 5.295, "c": 14.203}, "sites": [["Mg", "3a", 0, 0, 0], ["Sc", "3a", 0, 0, 0.2128], ["Sc", "3a", 0, 0, 0.7119], ["Sn", "3a", 0, 0, 0.5037], ["O", "9b", 0.0024, 0.704, 0.6043], ["O", "9b", 0.009, 0.3074, 0.1055]], "relaxed_in": "r²SCAN", "starting_structure": "a calculated one from the Alexandria database"}, "ground_state": {"method": "r²SCAN", "program": "dft", "energy_above_hull_meV_per_atom": 41, "magnetic_order": "none"}, "notes_on_the_results": {"notes": ["The zone's boundary is listed only where a wave doubles the cell. The softest mode there has 62% of its kinetic energy on Sn, 21% on Sc and 16% on O. Sn moves furthest."]}, "run_times": {"this_property": ["r²SCAN single point, 93 runs: from 12 s (10 atoms, 128 k-points) to 38 s (20 atoms, 64 k-points) on 4 vCPUs, summing to 43 min.", "r²SCAN DFPT permittivity and Born charges with their ground state (10 atoms, 98 k-points, further k-points of its own for the field's response): 7 s on 16 vCPUs (AMD EPYC).", "phonopy, phonon spectrum and thermal properties from given force constants (10 atoms): 5 s on 4 vCPUs (Intel Xeon).", "phonopy, phonon density of states from given force constants (10 atoms): 3 s on 4 vCPUs (Intel Xeon).", "phonopy, phonon dispersion from given force constants (10 atoms): 1 s on 4 vCPUs (Intel Xeon).", "Together these used 2.9 vCPU-hours."]}}